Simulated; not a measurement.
{"formula": "Y8NSe3S3", "space_group": "R-3m", "property": "Bader charges", "method": {"name": "r²SCAN, with Bader's analysis of the density", "program": "our DFT code", "known_error": "In our tests on over 100 crystals, our DFT code's and VASP's mean charges of an element differed by 0.01 e in the median, and by about 0.3 e at most, in perchlorates, where our DFT code's match a calculation with all the electrons."}, "notes": ["Sites are numbered by element in the order of the structure's list, and are given only where an element's atoms differ by 0.05 e or more.", "A Bader charge is not an oxidation state: in a salt it's usually smaller, and in an alloy it also counts how the atoms share the space.", "Our own script averages the atoms' charges, and gives any maximum of the density on a bond between two like atoms of a non-metal or metalloid to those atoms.", "Electrons between the atoms, as in an electride, count as an atom's unless the density has a maximum there."], "values": {"mean_charges_e": {"Y": 1.59, "N": -2.14, "Se": -1.65, "S": -1.88}, "charges_of_unlike_sites_e": {"Y1": 1.75, "Y2": 1.54}, "mean_basin_volumes_Å3": {"Y": 18.1, "N": 18.1, "Se": 32.2, "S": 28.2}}, "structure": {"cell": {"a": 7.804, "c": 19.594}, "sites": [["Y", "6c", 0, 0, 0.2585], ["Y", "18h", 0.1525, 0.8475, 0.0707], ["N", "3a", 0, 0, 0], ["Se", "9d", 0.5, 0, 0.5], ["S", "9e", 0.5, 0, 0]], "relaxed_in": "r²SCAN", "starting_structure": "a calculated one from the Alexandria database"}, "ground_state": {"method": "r²SCAN", "program": "our DFT code", "energy_above_hull_meV_per_atom": 49, "magnetic_order": "none"}, "run_times": {"this_property": ["Our DFT code, r²SCAN single point with Bader charges (15 atoms, 320 k-points): 15 s on 16 vCPUs (AMD EPYC)."]}}